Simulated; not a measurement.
{"formula": "TmAlCO", "space_group": "P6_3mc", "property": "refractive index and optical absorption", "method": {"name": "r²SCAN by independent particles, moved to HSE06's gap, without excitons, local fields, phonons or spin–orbit coupling", "program": "our DFT code", "known_error": "We have no test with 4f electrons held in the core, and in our tests on 54 other crystals with direct gaps over 1.2 eV, it missed the refractive index measured below the gap by 3% on average."}, "notes": ["The 4f electrons of Tm are held in the core, so every transition from or to them is missing, and the real crystal can absorb light below these onsets.", "The onsets share the error of HSE06's gap. In our tests on six semiconductors with 4f electrons in the core, HSE06's gap was narrower than the measured one, mostly an edge of absorption, by 0.35 eV on average and by up to 0.6.", "The remaining notes are on the crystal's structure and ground state.", "Tm is calculated as trivalent, with its 4f electrons held in the core, so their moment and levels are left out. Its PAW file is pslibrary's, regenerated with an added f projector that was set by agreement with VASP.", "Tm's empty 4f level may really lie below the conduction band, and narrow the gap.", "The gap in r²SCAN is typically 20 to 30% too narrow, by our tests."], "caution": "Some of these results are doubtful; see the notes after them.", "values": {"refractive_index_at_long_wavelengths": 2.48, "electronic_permittivity": 6.16, "refractive_index_at_589_nm": 2.63, "refractive_index_at_589_nm_by_polarisation": {"across c": 2.72, "along c": 2.45}, "birefringence_at_long_wavelengths": 0.203, "birefringence_at_589_nm": 0.272, "abbe_number": null, "onset_of_direct_absorption_at_1_per_μm_eV": 3.33, "onset_above_band_gap_eV": 1.03, "onset_of_direct_absorption_at_10_per_μm_eV": 3.67, "direct_absorption_at_589_nm_per_μm": 0, "efficiency_of_an_ideal_solar_cell_0.5_μm_thick_by_direct_absorption_percent": 1.3}, "structure": {"cell": {"a": 3.386, "c": 10.352}, "sites": [["Tm", "2b", "1/3", "2/3", 0], ["Al", "2a", 0, 0, 0.22], ["C", "2b", "1/3", "2/3", 0.6474], ["O", "2a", 0, 0, 0.3941]], "relaxed_in": "r²SCAN", "starting_structure": "a calculated one, made by putting other elements into a structure from the Materials Project or the Crystallography Open Database and relaxing it with the learned potential PET-OMat"}, "ground_state": {"method": "r²SCAN", "program": "our DFT code", "energy_above_hull_meV_per_atom": 15, "magnetic_order_without_4f_moments": "none"}, "notes_on_the_results": {"notes": ["Every transition is moved up by 0.62 eV, which makes the least direct gap 3.31 eV, as in HSE06. The band gap in HSE06 is 2.30 eV, and without phonons nothing is absorbed between the two.", "The transition across r²SCAN's least direct gap, at M, is weak: its Kane energy 2|p|²/m is 0.37 eV, as a mean over polarisations (0.00 across c and 1.1 along c). The first transition at that point whose mean Kane energy is 1 eV or more lies 0.37 eV higher.", "Some polarisation reaches 1 per μm at 3.31 eV, and at 3.60 eV all of them do, a spread of 0.29 eV. By axis, it is first reached at 3.60 eV across c and 3.31 eV along c.", "Up to 10 eV, the mean ε₂, smoothed by 0.1 eV, has peaks of 8.4 at 3.9 eV, 6.2 at 6.8 eV and 7.4 at 9.1 eV.", "The mean index rises by 0.1354 from 656 to 486 nm, for an Abbe number of 12.1, which doesn't count, since with phonons the crystal would absorb some of that light across its indirect gap.", "Sunlight (AM1.5G) offers 9.0 mA/cm² above the band gap of 2.30 eV, of which a film 500 nm thick on a mirror, with no reflection at its front, absorbs 0.7 by direct transitions. With only the radiative loss of a perfect absorber with that gap, a film's efficiency would be 1.3%. With so indirect a gap a real film also absorbs with a phonon's help, as silicon does, and could be far more efficient."]}, "run_times": {"this_property": ["Our DFT code, HSE06 single point with band energies (8 atoms, 147 k-points, bands at 3 k-points): 51 s on 16 vCPUs (AMD EPYC).", "Our DFT code, r²SCAN single point with independent-particle optics (8 atoms, 192 k-points, 58 bands, k·p interpolation between the k-points): 35 s on 4 vCPUs (Intel Xeon).", "Our DFT code, r²SCAN single point with independent-particle optics (8 atoms, 192 k-points, 1 k-point for the optics, 23 empty bands): 14 s on 4 vCPUs (Intel Xeon).", "Together these used 17 vCPU-minutes."]}}